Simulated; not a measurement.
{"series": "Capture at the levels of Mg_Hf–v_O in monoclinic HfO₂", "what_changes": "the charge", "about": "These values are gathered from the members' own records, and the series may have further members that aren't given here. A pair of members is compared in the methods that have both. The methods disagree on it if two put it in opposite orders, each by more than any stated margin, and it's otherwise too close to tell if one is within that margin. Signs are counted likewise. A percentage is null where the mean size is within the margin. Agreement between methods doesn't show that they're right.", "quantities": [{"quantity": "the level above the valence band, in eV", "methods_and_checks": ["DFT, in supercells of 120 to 224 sites, with the screened hybrid HSE06, r²SCAN with 1/ε∞ of exact exchange (DD-r²SCAN), the middle-range hybrid HISS and plain r²SCAN. Each has its own band edges and its own curves, along the line between the two charges' minima. A small v is a vacancy. HSE06's levels passed their lab check, missing 55 measured ones, mostly in Si, Ge and GaN, by 0.13 eV on average (10% of the gap), while HISS's and r²SCAN's failed it. HSE06's differences within a host missed by 0.14 eV, nearly their own mean size, its only three in oxides were about 0.4 eV too shallow, and no gate oxide or silicon nitride was checked."], "members": [{"member": "(+2/+1)", "note": "It lies on site 2 of O's 2 kinds (3 Hf at a mean 2.08 Å in the crystal). +1 is never the stable charge. Its own record has further notes.", "HSE06": 1.23, "DD-r²SCAN": 1.41, "HISS": 1.7, "r²SCAN": 0.18}, {"member": "(+1/0)", "note": "It lies on site 2 of O's 2 kinds (3 Hf at a mean 2.08 Å in the crystal). +1 is never the stable charge.", "HSE06": 0.73, "DD-r²SCAN": 1.23, "HISS": 1.28, "r²SCAN": 0.08}, {"member": "(0/-1)", "note": "It lies on site 2 of O's 2 kinds (3 Hf at a mean 2.08 Å in the crystal). Its own record has further notes.", "HSE06": 4.42, "DD-r²SCAN": 4.82, "HISS": 5.04, "r²SCAN": 3.6}], "agreement": {"margin": 0.03, "all methods": {"on_each_member's_sign": {"agree": 3, "disagree": 0}, "on_each_pair's_order": {"agree": 3, "disagree": 0}}, "DD-r²SCAN against HSE06": {"on_each_member's_sign": {"agree": 3, "disagree": 0}, "on_each_pair's_order": {"agree": 3, "disagree": 0}, "mean_difference": 0.36, "mean_absolute_difference_as_percent_of_the_mean_size": 16.9, "mean_absolute_difference_in_changes_between_members_as_percent_of_their_mean_size": 8.7}, "HISS against HSE06": {"on_each_member's_sign": {"agree": 3, "disagree": 0}, "on_each_pair's_order": {"agree": 3, "disagree": 0}, "mean_difference": 0.547, "mean_absolute_difference_as_percent_of_the_mean_size": 25.7, "mean_absolute_difference_in_changes_between_members_as_percent_of_their_mean_size": 4.1}, "r²SCAN against HSE06": {"on_each_member's_sign": {"agree": 3, "disagree": 0}, "on_each_pair's_order": {"agree": 3, "disagree": 0}, "mean_difference": -0.84, "mean_absolute_difference_as_percent_of_the_mean_size": 39.5, "mean_absolute_difference_in_changes_between_members_as_percent_of_their_mean_size": 10.8}}}, {"quantity": "the mean of the two charges' relaxation energies, in eV", "methods_and_checks": ["DFT, in supercells of 120 to 224 sites, with the screened hybrid HSE06, r²SCAN with 1/ε∞ of exact exchange (DD-r²SCAN), the middle-range hybrid HISS and plain r²SCAN. Each has its own band edges and its own curves, along the line between the two charges' minima. A small v is a vacancy. These missed their lab check: 20 in HSE06, mostly in GaN, were too large by 0.17 eV on average (53% of their mean), as an offset and not a factor, though changes within a host were good to 28%."], "members": [{"member": "(+2/+1)", "note": "It lies on site 2 of O's 2 kinds (3 Hf at a mean 2.08 Å in the crystal). +1 is never the stable charge. Its own record has further notes. DD-r²SCAN's, HISS's and r²SCAN's rest on an extended curve. In HSE06 the relaxation energy of Mg_Hf–v_O(+2) is from a calculated point that the curves leave out, where the carrier has partly spread.", "HSE06": 3.26, "DD-r²SCAN": 3.52, "HISS": 3.99}, {"member": "(+1/0)", "note": "It lies on site 2 of O's 2 kinds (3 Hf at a mean 2.08 Å in the crystal). +1 is never the stable charge. HSE06's, DD-r²SCAN's and r²SCAN's rest on an extended curve.", "HSE06": 1.35, "DD-r²SCAN": 1.49, "HISS": 1.59}, {"member": "(0/-1)", "note": "It lies on site 2 of O's 2 kinds (3 Hf at a mean 2.08 Å in the crystal). Its own record has further notes.", "HSE06": 1.19, "DD-r²SCAN": 1.23, "HISS": 1.27}]}, {"quantity": "the classical barrier to capturing an electron, in eV, where the level is in the gap and the curves give one under 2.5", "methods_and_checks": ["DFT, in supercells of 120 to 224 sites, with the screened hybrid HSE06, r²SCAN with 1/ε∞ of exact exchange (DD-r²SCAN), the middle-range hybrid HISS and plain r²SCAN. Each has its own band edges and its own curves, along the line between the two charges' minima. A small v is a vacancy. These missed their lab check: half of 16 in HSE06 were 0.12 to 2.3 eV where the measured activation energy is under 0.09, so a high one doesn't show that the real capture is slow."], "members": [{"member": "(+2/+1)", "note": "It lies on site 2 of O's 2 kinds (3 Hf at a mean 2.08 Å in the crystal). +1 is never the stable charge. Its own record has further notes. HSE06's, HISS's and r²SCAN's rest on an extended curve.", "HSE06": 0.01, "HISS": 0.0, "r²SCAN": 0.06}, {"member": "(+1/0)", "note": "It lies on site 2 of O's 2 kinds (3 Hf at a mean 2.08 Å in the crystal). +1 is never the stable charge."}, {"member": "(0/-1)", "note": "It lies on site 2 of O's 2 kinds (3 Hf at a mean 2.08 Å in the crystal). Its own record has further notes. HSE06's rests on an extended curve.", "HSE06": 0.0, "DD-r²SCAN": 0.07, "HISS": 0.02, "r²SCAN": 0.0}]}, {"quantity": "the classical barrier to capturing a hole, in eV, where the level is in the gap and the curves give one under 2.5", "methods_and_checks": ["DFT, in supercells of 120 to 224 sites, with the screened hybrid HSE06, r²SCAN with 1/ε∞ of exact exchange (DD-r²SCAN), the middle-range hybrid HISS and plain r²SCAN. Each has its own band edges and its own curves, along the line between the two charges' minima. A small v is a vacancy. These missed their lab check: half of 16 in HSE06 were 0.12 to 2.3 eV where the measured activation energy is under 0.09, so a high one doesn't show that the real capture is slow."], "members": [{"member": "(+2/+1)", "note": "It lies on site 2 of O's 2 kinds (3 Hf at a mean 2.08 Å in the crystal). +1 is never the stable charge. Its own record has further notes."}, {"member": "(+1/0)", "note": "It lies on site 2 of O's 2 kinds (3 Hf at a mean 2.08 Å in the crystal). +1 is never the stable charge. HSE06's, DD-r²SCAN's and r²SCAN's rest on an extended curve.", "HSE06": 0.05, "DD-r²SCAN": 0.0, "HISS": 0.01}, {"member": "(0/-1)", "note": "It lies on site 2 of O's 2 kinds (3 Hf at a mean 2.08 Å in the crystal). Its own record has further notes."}]}]}